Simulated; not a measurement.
{"formula": "MgNiZn", "space_group": "I4mm", "property": "plasma frequency and Fermi velocity", "method": {"name": "r²SCAN", "program": "The DFT code and BoltzTraP2 26.3.1", "known_error": "In our tests on 28 metals, its plasma frequencies missed the measured ones by 13% in the median and were mostly too high, most of all in the magnets Fe and FeSn, at 1.7 and 2.6 times the measured."}, "notes": ["BoltzTraP2 interpolated the bands from 525 irreducible k-points. The sums over the Fermi surface are at 300 K, without spin–orbit coupling. The plasma frequency is Drude's, unscreened. All electrons are taken to have one mean free path λ, which isn't calculated. Correlations that make electrons heavier are left out."], "values": {"plasma_frequency_eV": 6.01, "rms_fermi_velocity_1e5_m_per_s": 6.68, "resistivity_times_mean_free_path_1e-16_ohm_m2": 9.34, "lowest_plasma_frequency_eV": 5.64, "highest_plasma_frequency_eV": 6.19, "resistivity_times_mean_free_path_along_best_axis_1e-16_ohm_m2": 8.34, "resistivity_times_mean_free_path_along_worst_axis_1e-16_ohm_m2": 12.3}, "structure": {"cell": {"a": 3.001, "c": 9.383}, "sites": [["Mg", "2a", 0, 0, 0], ["Ni", "2a", 0, 0, 0.3297], ["Zn", "2a", 0, 0, 0.7002]], "relaxed_in": "r²SCAN", "starting_structure": "a calculated one from the Alexandria database"}, "ground_state": {"method": "r²SCAN", "program": "dft", "energy_above_hull_meV_per_atom": 105, "magnetic_order": "none"}, "notes_on_the_results": {"notes": ["The plasma frequency is 6.19 eV in the ab plane and 5.64 along c, with a root mean square of 6.01. On their own k-mesh, these sums have 0.44 states per eV and atom at the Fermi level.", "The resistivity times λ is 8.34 × 10⁻¹⁶ Ω m² in the ab plane and 12.3 along c, with a harmonic mean of 9.34.", "The remaining notes are on the crystal's structure and ground state.", "The crystal lies 105 meV per atom above another structure of this formula, one built by analogy with a form of MgCoZn, in space group Imma."]}, "run_times": {"this_property": ["r²SCAN single point with band energies, 3 runs (3 atoms, 972 k-points): from 11 s (bands at 161 k-points) to 21 s (bands at 320 k-points) on 4 vCPUs (Intel Xeon), summing to 51 s.", "BoltzTraP2, band interpolation and Boltzmann transport, 2 runs (3 atoms, 3 bands): 6 s (161 irreducible k-points) and 6 s (525 irreducible k-points) on 4 vCPUs (AMD EPYC).", "Together these used 4.2 vCPU-minutes."]}}